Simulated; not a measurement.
{"formula": "Nb12IrGa3", "space_group": "Pmmm", "property": "orbital make-up of the electronic states", "method": {"name": "r²SCAN, with Löwdin's projections of the states", "program": "our DFT code", "known_error": "In our tests on 61 crystals, our DFT code and VASP agreed within 0.05 eV on a centre and 1 point on a share nine times in ten, but another choice of orbitals often changes a share by 10 to 60% of itself, and typically moves a centre by 0.1 eV, or by 0.3 for an early metal's d and 0.7 for a metal's p."}, "notes": ["Our DFT code projects the states on free atoms' orbitals, made orthogonal by Löwdin's method, and our own script averages over energy, so counts and shares are approximate.", "A shell's centre is the mean energy of the middle 80% of its filled states, over all its element's atoms, and its marks are the means around their 10% and 90% points. Its count includes its share of the bonds, so a formally empty shell has one too.", "Energies are from the Fermi level, and states are counted down to −12 eV, or −17 for Nb 4d, Ga 4s and Ga 4p. A shell may have gaps between its marks, so its centre is a mean and needn't be a level. Weight in a distant band can pull a mark far out, and the centre too.", "Densities of states are of both spins, and are converged to about 5%, except beside narrow peaks and in dips. Those at the Fermi level are averaged over about 0.1 eV, so beside a steep edge they take in its tail.", "The rest of the states lies in shells that aren't named, such as most elements' outer s, or in no orbital, as between the atoms. Most metals' empty p shells aren't projected on, so their neighbours' counts and shares take in part of that weight.", "These states are calculated without spin–orbit coupling, which would split Ir 5d."], "structure": {"cell": {"a": 5.154, "b": 5.143, "c": 10.349}, "sites": [["Nb", "2m", 0, 0.254, 0], ["Nb", "2n", 0, 0.2475, 0.5], ["Nb", "2s", 0.5, 0, 0.1189], ["Nb", "2s", 0.5, 0, 0.3705], ["Nb", "4x", 0.2537, 0.5, 0.248], ["Ir", "1f", 0.5, 0.5, 0], ["Ga", "1h", 0.5, 0.5, 0.5], ["Ga", "2q", 0, 0, 0.2522]], "relaxed_in": "r²SCAN", "starting_structure": "a calculated one from the Alexandria database"}, "values": {"filled_shells": {"Nb 4d": {"electrons_per_atom": 4.2, "centre_eV": -2.05, "lower_mark_eV": -4.4, "upper_mark_eV": -0.4}, "Ir 5d": {"electrons_per_atom": 7.7, "centre_eV": -3.65, "lower_mark_eV": -4.6, "upper_mark_eV": -1.7}, "Ga 4s": {"electrons_per_atom": 1.0, "centre_eV": -7.12, "lower_mark_eV": -7.9, "upper_mark_eV": -3.9}, "Ga 4p": {"electrons_per_atom": 2.3, "centre_eV": -2.74, "lower_mark_eV": -4.4, "upper_mark_eV": -0.9}}, "states_at_the_fermi_level_per_eV_per_atom": 0.96, "mean_states_per_eV_per_atom_in_ranges_from_the_fermi_level": {"−1.5 to 0 eV": 0.9, "−0.3 to 0 eV": 0.87, "0 to 0.3 eV": 0.97, "0 to 1.5 eV": 0.67}, "shares_at_the_fermi_level_percent": {"Nb 4d": 83, "Ga 4p": 5, "Ir 5d": 2, "Ga 4s": 1, "the rest": 9}, "states_at_the_fermi_level_per_eV_per_atom_of_its_element": {"Nb 4d": 1.07, "Ir 5d": 0.3, "Ga 4s": 0.038, "Ga 4p": 0.27}}, "ground_state": {"method": "r²SCAN", "program": "our DFT code", "energy_above_hull_meV_per_atom": 17, "magnetic_order": "none"}, "notes_on_the_results": {"notes": ["Within 1.5 eV of the Fermi level the density of states, per eV and atom and averaged over about 0.1 eV, is highest (1.28) at the lower end of that range. Within 1.5 eV of the Fermi level it is lowest (0.43) at −0.75 eV."]}, "run_times": {"this_property": ["Our DFT code, r²SCAN single point with density of states (16 atoms, 196 k-points, 1,183-point k-mesh for the density of states): 38 s on 16 vCPUs (AMD EPYC)."]}}